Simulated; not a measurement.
{"formula": "RbTiF4", "space_group": "P4/mbm", "property": "refractive index and optical absorption", "method": {"name": "r²SCAN+U by independent particles, moved to HSE06's gap, without excitons, local fields, phonons or spin–orbit coupling", "program": "dft", "known_error": "We have no test on magnets, and in our tests on 54 other crystals with direct gaps over 1.2 eV, it missed the refractive index measured below the gap by 3% on average."}, "notes": ["In a magnet one shift for all transitions is crude, and those within an ion's own shell, which colour many such crystals, are missing.", "The onsets share the error of HSE06's gap. In our tests on 44 magnetic insulators of 3d metals, HSE06 missed the measured gap, mostly an edge of absorption, by 0.7 eV on average, and was usually too wide.", "Coordinates of k are in the reciprocal axes of the conventional cell.", "The remaining notes are on the crystal's structure and ground state.", "In our tests on five chlorides and bromides, the gap in r²SCAN with a U was up to 1.5 eV too narrow. We have tested no fluoride, whose gap may be several eV too narrow.", "r²SCAN+U can choose the wrong magnetic order, or give one to a crystal that really has none.", "A U can give moments to a compound with one d electron that really has none, as it does the metal SrVO₃, and VO₂, whose ions really pair."], "caution": "Some of these results are doubtful; see the notes after them.", "structure": {"cell": {"a": 5.474, "c": 6.444}, "sites": [["Rb", "2c", 0, 0.5, 0.5], ["Ti", "2a", 0, 0, 0], ["F", "4e", 0, 0, 0.2956], ["F", "4g", 0.1792, 0.6792, 0]], "relaxed_in": "r²SCAN+U (U = 1.4 eV on Ti)", "starting_structure": "a calculated one from the Alexandria database"}, "values": {"refractive_index_at_long_wavelengths": 1.49, "electronic_permittivity": 2.21, "refractive_index_at_589_nm": 1.5, "refractive_index_at_589_nm_by_polarisation": {"across c": 1.48, "along c": 1.52}, "birefringence_at_long_wavelengths": 0.038, "birefringence_at_589_nm": 0.039, "abbe_number": 67, "onset_of_direct_absorption_at_1_per_μm_eV": 5.31, "onset_above_band_gap_eV": 1.87, "onset_of_direct_absorption_at_10_per_μm_eV": 5.46, "direct_absorption_at_589_nm_per_μm": 0, "efficiency_of_an_ideal_solar_cell_0.5_μm_thick_by_direct_absorption_percent": 0.0}, "ground_state": {"method": "r²SCAN+U", "program": "dft", "energy_above_hull_meV_per_atom": 15, "magnetic_order": "antiferromagnetic"}, "notes_on_the_results": {"notes": ["Every transition is moved up by 1.26 eV, which makes the least direct gap 3.47 eV, as in HSE06. The band gap in HSE06 is 3.44 eV, and without phonons nothing is absorbed between the two.", "The transition across r²SCAN+U's least direct gap, at a point near k = (0.38, 0.38, 0.5), is forbidden or nearly so: its Kane energy 2|p|²/m is under 0.01 eV. No transition at that point up to 3.0 eV higher has a mean Kane energy of 1 eV.", "Direct absorption that is under 1 per μm, but can still matter in a thick piece, begins at the least direct gap of 3.47 eV.", "Some polarisation reaches 1 per μm at 5.28 eV, but from 6.64 to 8.06 eV none does, and only at 8.17 eV do they all. By axis, it is first reached at 5.28 eV across c and 8.17 eV along c. In between, the strongest absorption falls back to 0.26 per μm, at 7.13 eV.", "Up to 10 eV, the mean ε₂, smoothed by 0.1 eV, has peaks of 0.33 at 5.5 eV, 0.16 at 6.3 eV and 1.8 at 8.6 eV.", "A weaker band lies below the main absorption, and the onset at 1 per μm may be either's.", "The remaining notes are on the crystal's structure and ground state.", "The crystal lies 15 meV per atom above another structure of this formula, one built by analogy with a form of CsTiF₄, in space group P4/nmm.", "In rougher runs, whose k-points may differ, another magnetic order lies only 1.9 meV per Ti above the one that is given, and has a gap in r²SCAN+U that is about 0.4 eV narrower."]}, "run_times": {"this_property": ["HSE06 single point with band energies (12 atoms, 32 k-points, bands at 1 k-point, spin-polarised): 30 s on 16 vCPUs (Intel Xeon).", "r²SCAN+U single point with independent-particle optics (12 atoms, 192 k-points, 48-point k-mesh for the optics, 99 bands, k·p interpolation between the k-points, spin-polarised): 99 s on 4 vCPUs (Intel Xeon).", "r²SCAN+U single point with independent-particle optics (12 atoms, 192 k-points, 1 k-point for the optics, 29 empty bands, spin-polarised): 69 s on 4 vCPUs (Intel Xeon).", "Together these used 19 vCPU-minutes."]}}